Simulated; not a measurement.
{"formula": "Pd6AgAu", "space_group": "P4/mmm", "property": "orbital make-up of the electronic states", "method": {"name": "r²SCAN, with Löwdin's projections of the states", "program": "our DFT code", "known_error": "In our tests on 61 crystals, our DFT code and VASP agreed within 0.05 eV on a centre and 1 point on a share nine times in ten, but another choice of orbitals often changes a share by 10 to 60% of itself, and typically moves a centre by 0.1 eV, or by 0.3 for an early metal's d and 0.7 for a metal's p."}, "notes": ["Our DFT code projects the states on free atoms' orbitals, made orthogonal by Löwdin's method, and our own script averages over energy, so counts and shares are approximate.", "A shell's centre is the mean energy of the middle 80% of its filled states, over all its element's atoms, and its marks are the means around their 10% and 90% points. Its count includes its share of the bonds, so a formally empty shell has one too.", "Energies are from the Fermi level, and states are counted down to −12 eV. A shell may have gaps between its marks, so its centre is a mean and needn't be a level. Weight in a distant band can pull a mark far out, and the centre too.", "Densities of states are of both spins, and are converged to about 5%, except beside narrow peaks and in dips. Those at the Fermi level are averaged over about 0.1 eV, so beside a steep edge they take in its tail.", "The rest of the states lies in shells that aren't named, such as most elements' outer s, or in no orbital, as between the atoms. Most metals' empty p shells aren't projected on, so their neighbours' counts and shares take in part of that weight.", "These states are calculated without spin–orbit coupling, which would split Au 5d."], "caution": "The crystal's structure or ground state is in some doubt; see the notes after the results.", "structure": {"cell": {"a": 3.947, "c": 7.958}, "sites": [["Pd", "1a", 0, 0, 0], ["Pd", "1b", 0, 0, 0.5], ["Pd", "4i", 0, 0.5, 0.2492], ["Ag", "1c", 0.5, 0.5, 0], ["Au", "1d", 0.5, 0.5, 0.5]], "relaxed_in": "r²SCAN", "starting_structure": "a calculated one from the Alexandria database"}, "values": {"filled_shells": {"Pd 4d": {"electrons_per_atom": 9.3, "centre_eV": -2.25, "lower_mark_eV": -4.6, "upper_mark_eV": -0.5}, "Ag 4d": {"electrons_per_atom": 9.8, "centre_eV": -4.16, "lower_mark_eV": -5.2, "upper_mark_eV": -1.8}, "Au 5d": {"electrons_per_atom": 9.7, "centre_eV": -3.97, "lower_mark_eV": -5.3, "upper_mark_eV": -1.1}}, "states_at_the_fermi_level_per_eV_per_atom": 1.0, "mean_states_per_eV_per_atom_in_ranges_from_the_fermi_level": {"−1.5 to 0 eV": 1.87, "−0.3 to 0 eV": 1.23, "0 to 0.3 eV": 0.78, "0 to 1.5 eV": 0.37}, "shares_at_the_fermi_level_percent": {"Pd 4d": 91, "Au 5d": 2, "Ag 4d": 1, "the rest": 7}, "states_at_the_fermi_level_per_eV_per_atom_of_its_element": {"Pd 4d": 1.2, "Ag 4d": 0.048, "Au 5d": 0.13}}, "ground_state": {"method": "r²SCAN", "program": "our DFT code", "energy_above_hull_meV_per_atom": 9, "magnetic_order": "ferromagnetic", "kind_of_order_is_decided_in_this_method": false}, "notes_on_the_results": {"notes": ["Within 1.5 eV of the Fermi level the density of states, per eV and atom and averaged over about 0.1 eV, is highest (2.65) at −0.60 eV. Within 1.5 eV of the Fermi level it is lowest (0.23) at +0.80 eV.", "The remaining notes are on the crystal's structure and ground state.", "The magnetic order is undecided, since the lowest states are too close to rank with confidence. DFT often gives a metal weak moments that the real one lacks, so this one's may not be real."]}, "run_times": {"this_property": ["Our DFT code, r²SCAN single point with density of states, 3 runs (8 atoms, 2,601-point k-mesh for the density of states, spin-polarised): from 44 s (405 k-points) to 76 s (1,372 k-points) on 16 vCPUs (AMD EPYC), summing to 2.8 min."]}}